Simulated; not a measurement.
{"formula": "Sr3Pt4In7", "space_group": "C2/m", "property": "orbital make-up of the electronic states", "method": {"name": "r²SCAN, with Löwdin's projections of the states", "program": "our DFT code", "known_error": "In our tests on 61 crystals, our DFT code and VASP agreed within 0.05 eV on a centre and 1 point on a share nine times in ten, but another choice of orbitals often changes a share by 10 to 60% of itself, and typically moves a centre by 0.1 eV, or by 0.3 for an early metal's d and 0.7 for a metal's p."}, "notes": ["Our DFT code projects the states on free atoms' orbitals, made orthogonal by Löwdin's method, and our own script averages over energy, so counts and shares are approximate.", "A shell's centre is the mean energy of the middle 80% of its filled states, over all its element's atoms, and its marks are the means around their 10% and 90% points. Its count includes its share of the bonds, so a formally empty shell has one too.", "Energies are from the Fermi level, and states are counted down to −12 eV, or −17 for In 5s and In 5p. A shell may have gaps between its marks, so its centre is a mean and needn't be a level. Weight in a distant band can pull a mark far out, and the centre too.", "Densities of states are of both spins, and are converged to about 5%, except beside narrow peaks and in dips. Those at the Fermi level are averaged over about 0.1 eV, so beside a steep edge they take in its tail.", "The rest of the states lies in shells that aren't named, such as most elements' outer s, or in no orbital, as between the atoms. Most metals' empty p shells aren't projected on, so their neighbours' counts and shares take in part of that weight.", "The empty d shell of Sr is projected on for the shares, and not for the counts.", "The d shell of Sr is wide enough to take in part of the neighbours' states, so its weight at the Fermi level can be too high.", "These states are calculated without spin–orbit coupling, which would split In 5p and Pt 5d."], "structure": {"cell": {"a": 16.977, "b": 4.57, "c": 10.15, "beta": 123.04}, "sites": [["Sr", "2a", 0, 0, 0], ["Sr", "4i", 0.3071, 0, 0.298], ["Pt", "4i", 0.1192, 0, 0.8406], ["Pt", "4i", 0.3385, 0, 0.7193], ["In", "2c", 0, 0, 0.5], ["In", "4i", 0.1617, 0, 0.4294], ["In", "4i", 0.3178, 0, 0.97], ["In", "4i", 0.4972, 0, 0.7131]], "relaxed_in": "r²SCAN", "starting_structure": "a calculated one from the Alexandria database"}, "values": {"filled_shells": {"Pt 5d": {"electrons_per_atom": 9.2, "centre_eV": -3.09, "lower_mark_eV": -4.2, "upper_mark_eV": -1.9}, "In 5s": {"electrons_per_atom": 1.2, "centre_eV": -5.65, "lower_mark_eV": -8.3, "upper_mark_eV": -1.4}, "In 5p": {"electrons_per_atom": 2.2, "centre_eV": -2.99, "lower_mark_eV": -6.8, "upper_mark_eV": -0.4}}, "states_at_the_fermi_level_per_eV_per_atom": 0.38, "mean_states_per_eV_per_atom_in_ranges_from_the_fermi_level": {"−1.5 to 0 eV": 0.43, "−0.3 to 0 eV": 0.4, "0 to 0.3 eV": 0.42, "0 to 1.5 eV": 0.4}, "shares_at_the_fermi_level_percent": {"In 5p": 50, "Sr 4d": 19, "Pt 5d": 16, "In 5s": 7, "the rest": 8}, "states_at_the_fermi_level_per_eV_per_atom_of_its_element": {"Sr 4d": 0.34, "Pt 5d": 0.21, "In 5s": 0.05, "In 5p": 0.38}}, "ground_state": {"method": "r²SCAN", "program": "our DFT code", "energy_above_hull_meV_per_atom": 33, "magnetic_order": "none"}, "notes_on_the_results": {"notes": ["Within 1.5 eV of the Fermi level the density of states, per eV and atom and averaged over about 0.1 eV, is highest (0.48) at −0.70 eV. Within 1.5 eV of the Fermi level it is lowest (0.36) at +1.15 eV."]}, "run_times": {"this_property": ["Our DFT code, r²SCAN single point with density of states, 2 runs (14 atoms, 9×9×9 k-mesh, 16×16×16 k-mesh for the density of states): 5.0 to 7.3 min each on 16 vCPUs (Intel Xeon).", "Of these, the runs added for the analysis of the shells (methods run: r²SCAN) used 1.9 vCPU-hours.", "Of these, the runs added for the analysis of the Fermi level (methods run: r²SCAN) used 80 vCPU-minutes.", "A calculation may also rest on runs that weren't added for it."]}}